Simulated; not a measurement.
{"title": "AsH₂C(CH₃)₃(g) → AsHC(CH₃)₃* + H*, at neighbouring atoms of two dimers in one row (bare Si and bare Si) on Si(001)-2×1", "sort": "dissociative adsorption", "process": "epitaxy on Si from the vapour, or its doping, pretreatment or contamination", "equation": "AsH₂C(CH₃)₃(g) → AsHC(CH₃)₃* + H*", "surface": "Si(001)-2×1: rows of dimers, eight to a cell. It is clean. The site is neighbouring atoms of two dimers in one row (Si and Si), which are bare. In the equation, * marks a group on the surface.", "molecules": ["tert-butylarsine"], "series": [{"series": "dissociative adsorption, as the reaction changes (crystal: Si; face: (001)-2×1; cover of the other sites: none; at neighbouring atoms of two dimers in one row (bare Si and bare Si))", "what_changes": "the reaction", "here": "AsH₂C(CH₃)₃(g) → AsHC(CH₃)₃* + H*"}, {"series": "dissociative adsorption, as the site changes (reaction: AsH₂C(CH₃)₃(g) → AsHC(CH₃)₃* + H*; crystal: Si; face: (001)-2×1; cover of the other sites: none)", "what_changes": "the site", "here": "at neighbouring atoms of two dimers in one row (bare Si and bare Si)"}, {"series": "dissociative adsorption, as the crystal changes (reaction: AsH₂C(CH₃)₃(g) → AsHC(CH₃)₃* + H*; face: (001)-2×1; cover of the other sites: none; site: neighbouring atoms of two dimers in one row)", "what_changes": "the crystal", "here": "Si, at neighbouring atoms of two dimers in one row (bare Si and bare Si)"}, {"series": "dissociative adsorption, as the cover of the other sites changes (reaction: AsH₂C(CH₃)₃(g) → AsHC(CH₃)₃* + H*; crystal: Si; face: (001)-2×1; at neighbouring atoms of two dimers in one row (bare Si and bare Si))", "what_changes": "the cover of the other sites", "here": "none"}, {"series": "dissociative adsorption, as the site's atoms change (reaction: AsH₂C(CH₃)₃(g) → AsHC(CH₃)₃* + H*; crystal: Si; face: (001)-2×1; cover of the other sites: none; site: neighbouring atoms of two dimers in one row)", "what_changes": "the site's atoms", "here": "at neighbouring atoms of two dimers in one row (bare Si and bare Si)"}], "method": {"slab": "The slab has 7 atomic layers, and was built at the bulk's r²SCAN+rVV10 lattice constants. Its lowest two layers are held, as is the underside's ending of H. The top's reconstruction and cover were chosen, and weren't tested against others. For this record DFT relaxed all but the 64 held atoms of the slab's 144 (Si₁₁₂H₃₂), in a periodic cell of 15.37 by 15.37 Å at 90° (2.36 nm²) that is 27.5 Å high.", "dft": "Plane-wave PAW DFT in our DFT code, with a cutoff of 510 eV (around which the plane waves fade out), the single k-point (0.25, 0.25), Gaussian smearing of 0.02 eV and a dipole correction. Each gas is one molecule in a box, at the same cutoff. Structures were converged on r²SCAN+rVV10's own forces, to 0.03 eV/Å unless a doubt says otherwise, by our optimiser, in which a learned potential only chooses the next point. Each energy is then a single point with a search for lower electronic states, magnetic ones included. The values in HSE06-D3(BJ), rev-vdW-DF2 and RPBE are such single points on r²SCAN+rVV10's structures, and not those methods' own minima or saddles. RPBE has no dispersion term, so can put a state that dispersion binds, as it does a large adsorbed molecule, far too high.", "search": "Paths were searched with the potential PET-MAD (PET-MAD-S 1.6, learned from r²SCAN without spin), with D3(BJ) added. From 2 choices of reacting atoms it relaxed 112 poses with the bonds half made, tried to climb from 16 of them to saddles, and drove the bonds from 10 other starts, and found 25 paths, repeats included. 3 of the lowest paths were then tried in DFT. The record gives one that runs downhill from the gas if there is one, and otherwise the lowest, preferring those without side reactions. Each saddle has a negative curvature in DFT, and was followed down on both sides. A lower path, or another reaction altogether, may exist. Any barrier between the gas and the path's start wasn't searched for in DFT.", "zero_point_terms": "They are harmonic, from the vibrations of 11 atoms at and around the reacting bonds, with all the others held. Each is for r²SCAN+rVV10's own states, and needn't suit a method whose value is between others. None is given for a value whose free molecule isn't wholly among those atoms.", "warnings": "The optimiser's points go through the program's interface for dynamics, which can warn of a trajectory's energy whenever the search jumps to an unrelated structure. A real change of electronic state at a given structure shows against its single point, and is then listed as a doubt."}, "known_errors": ["This sort of step missed our check against measurements. Against 3 measured activation energies of hydrides' and HCl's sticking on Si(001) and Ge(001), with zero-point terms added and the lowest of our mechanisms for each, r²SCAN+rVV10 was off by 0.33 eV on average (98% of their mean size), and too low in each. On the same structures the error was 0.26 eV (77%) in HSE06-D3(BJ), 0.21 eV (62%) in rev-vdW-DF2, 0.19 eV (57%) in RPBE. An apparent activation energy of sticking is only a rough measure of the saddle's energy from the gas.", "In 94 random steps of this kind, a second search with two to four times the tries found a path more than 0.1 eV lower, or one with no barrier, in 6, where barriers averaged 1.0 eV. Six slower ones hadn't ended, and neither search can find a mechanism that wasn't among its routes.", "On our structures, mostly of non-metals, VASP's single points repeated 133 of r²SCAN+rVV10's barriers to 0.008 eV on average (1% of their mean size), and 159 reaction energies to 0.012 eV (1%). A finer k-mesh moved such values by under 0.01 eV on average (under 1%), and by 0.17 eV at most.", "Energies are electronic ones, extrapolated to no smearing, with no zero-point, thermal or entropy terms and no spin–orbit coupling. They hold for this slab and coverage, and the slab's size wasn't varied for this case."], "doubts": ["Some of these results are doubtful; see the notes after them."], "reacting_bonds": {"site_and_mechanism": "AsHC(CH₃)₃ goes to a surface Si atom and H to the other", "bonds_to_form": ["As145–Si15", "H159–Si11"], "bonds_to_break": ["As145–H159"]}, "outcome": "One saddle was found on the path.", "values": [{"quantity": "barrier", "definition": "The energy of the saddle less that of the adsorbed complex. The path itself starts 0.10 eV above the latter, and no barrier between those two was calculated.", "eV": {"r²SCAN+rVV10": 0.41, "HSE06-D3(BJ)": 0.49, "rev-vdW-DF2": 0.37, "RPBE": 0.16}, "agreement": "The slab's 3 methods with dispersion span 0.12 eV, or 29% of r²SCAN+rVV10's value.", "zero_point_term_to_add_eV": {"r²SCAN+rVV10": -0.1}}, {"quantity": "saddle's energy from the gas", "definition": "The energy of the saddle less that of the reactants apart. It's negative where the saddle lies below the gas's level.", "eV": {"r²SCAN+rVV10": -1.18, "HSE06-D3(BJ)": -1.35, "rev-vdW-DF2": -1.02, "RPBE": -0.31}, "agreement": "The slab's 3 methods with dispersion agree on the sign, and span 0.33 eV, or 28% of r²SCAN+rVV10's value. RPBE, without dispersion, has the same sign as r²SCAN+rVV10."}, {"quantity": "reverse barrier", "definition": "The energy of the saddle less that of the path's end.", "eV": {"r²SCAN+rVV10": 1.3, "HSE06-D3(BJ)": 1.21, "rev-vdW-DF2": 1.04, "RPBE": 0.97}, "agreement": "The slab's 3 methods with dispersion span 0.26 eV, or 20% of r²SCAN+rVV10's value.", "zero_point_term_to_add_eV": {"r²SCAN+rVV10": -0.09}}, {"quantity": "adsorption energy", "definition": "The energy of the adsorbed complex less that of the reactants apart. It's negative where the gas binds, before it reacts. Only places near the reacting sites were searched.", "eV": {"r²SCAN+rVV10": -1.6, "HSE06-D3(BJ)": -1.84, "rev-vdW-DF2": -1.39, "RPBE": -0.47}, "agreement": "The slab's 3 methods with dispersion agree on the sign, and span 0.45 eV, or 28% of r²SCAN+rVV10's value. RPBE, without dispersion, has the same sign as r²SCAN+rVV10."}, {"quantity": "reaction energy", "definition": "The energy of the path's end less that of the reactants apart. It's negative where the step releases energy. The product is the minimum in which this path ends, and may not be the lowest.", "eV": {"r²SCAN+rVV10": -2.48, "HSE06-D3(BJ)": -2.56, "rev-vdW-DF2": -2.06, "RPBE": -1.28}, "agreement": "The slab's 3 methods with dispersion agree on the sign, and span 0.50 eV, or 20% of r²SCAN+rVV10's value. RPBE, without dispersion, has the same sign as r²SCAN+rVV10."}, {"quantity": "reaction energy to the lowest product found", "definition": "The same equation's energy, to the lowest product of a separate search over sites and conformers, which a learned potential proposed and DFT relaxed. No path to that product was calculated. This case's series take this value. Its route or site, before it relaxed: AsHC(CH₃)₃ goes to a surface Si atom and H to the other. In it Si11 is bonded to Si23, Si27, As145 and Si12; Si15 is bonded to H159, Si27, Si31 and Si16; As145 is bonded to H160, C146 and Si11; H159 is bonded to Si15.", "eV": {"r²SCAN+rVV10": -2.65, "HSE06-D3(BJ)": -2.72, "rev-vdW-DF2": -2.23, "RPBE": -1.28}, "agreement": "The slab's 3 methods with dispersion agree on the sign, and span 0.49 eV, or 18% of r²SCAN+rVV10's value. RPBE, without dispersion, has the same sign as r²SCAN+rVV10."}], "rate_constants": {"about": "log₁₀ of rates in s⁻¹ over one saddle at one site, by harmonic transition-state theory. Each takes its method's energies, and r²SCAN+rVV10's quantum vibrations of the atoms that the zero-point terms cover, with those under 50 cm⁻¹ raised to that. The spread is that of the methods with dispersion. It isn't the whole error, since tunnelling, other paths, anharmonic motion and the other atoms' entropy are left out. None is given where a barrier is too low for the theory, or from a molecule that the method binds by under 3kT. They haven't been checked against measurements, and aren't rates of growth or etching.", "tables": [{"of": "From the adsorbed complex over the saddle. The molecule can desorb instead, so this doesn't rank gases by how readily they react.", "rates": [{"celsius": 400, "log10_per_second": {"r²SCAN+rVV10": 10.3, "HSE06-D3(BJ)": 9.8, "rev-vdW-DF2": 10.6, "RPBE": 12.2}, "spread_in_decades": 0.8}, {"celsius": 600, "log10_per_second": {"r²SCAN+rVV10": 10.9, "HSE06-D3(BJ)": 10.5, "rev-vdW-DF2": 11.2, "RPBE": null}, "spread_in_decades": 0.7}, {"celsius": 800, "log10_per_second": {"r²SCAN+rVV10": 11.3, "HSE06-D3(BJ)": 11.0, "rev-vdW-DF2": 11.5, "RPBE": null}, "spread_in_decades": 0.5}, {"celsius": 1000, "log10_per_second": {"r²SCAN+rVV10": 11.6, "HSE06-D3(BJ)": 11.3, "rev-vdW-DF2": 11.7, "RPBE": null}, "spread_in_decades": 0.4}]}, {"of": "Backwards from the path's end over the saddle.", "rates": [{"celsius": 400, "log10_per_second": {"r²SCAN+rVV10": 3.9, "HSE06-D3(BJ)": 4.5, "rev-vdW-DF2": 5.8, "RPBE": 6.4}, "spread_in_decades": 1.9}, {"celsius": 600, "log10_per_second": {"r²SCAN+rVV10": 6.0, "HSE06-D3(BJ)": 6.5, "rev-vdW-DF2": 7.5, "RPBE": 7.9}, "spread_in_decades": 1.5}, {"celsius": 800, "log10_per_second": {"r²SCAN+rVV10": 7.4, "HSE06-D3(BJ)": 7.8, "rev-vdW-DF2": 8.6, "RPBE": 8.9}, "spread_in_decades": 1.2}, {"celsius": 1000, "log10_per_second": {"r²SCAN+rVV10": 8.3, "HSE06-D3(BJ)": 8.6, "rev-vdW-DF2": 9.3, "RPBE": 9.6}, "spread_in_decades": 1.0}]}]}, "notes": ["HSE06-D3(BJ)'s values are less sure, since the program warned of the surface before the step, the saddle, the path's end and the adsorbed complex (dispersion reference change)."], "states": {"about": "All of these are r²SCAN+rVV10's, unless a key names another method. An atom's number is its place in the cell, and a bonded neighbour is any atom within about 1.3 times the sum of the covalent radii, which at a saddle can be a mere contact. Energies count from the surface before the step, with any arriving gas far away. An imaginary wavenumber is from DFT's curvature along a direction that the optimiser's model gave, so its size is a lower limit. Stiff vibrations are the harmonic ones above 1300 cm⁻¹, of the atoms around the reacting bonds alone. Bader's charges are left out where their basins were doubtful, and on a slab with covalent bonds between like atoms, where their signs can mislead. Löwdin's are on another scale, and are too positive by the electrons that their orbitals miss, as their mean shows. Atoms' moments are Hirshfeld's. A slab's gap and edges are those of the whole thin slab at its k-points, surface states and underside included, so they aren't the material's own. Those points omit Γ, so they can overstate even the slab's gap, and serve only to compare states. Where a molecule has no bound empty level, its LUMO is a state of its box. The dipole is the whole cell's, and is positive where its positive end is on top.", "in_order": [{"state": "the surface before the step", "is": "a minimum", "bonded_neighbours_Å": {"Si11": "Si12 2.34, Si23 2.39, Si27 2.39", "Si15": "Si27 2.33, Si31 2.33, Si16 2.34"}, "loewdin_charges_e": {"Si11": -0.12, "Si15": 0.24, "mean of all atoms": 0.04}, "gap_eV": {"r²SCAN+rVV10": 0.58, "HSE06-D3(BJ)": 0.96}, "band_edges_from_the_vacuum_eV": {"r²SCAN+rVV10": {"highest_filled": -5.34, "lowest_empty": -4.76}, "HSE06-D3(BJ)": {"highest_filled": -5.51, "lowest_empty": -4.55}}, "dipole_e_Å": -0.33}, {"state": "the arriving gas", "is": "a molecule of AsC₄H₁₁", "lengths_Å": {"As145–H159": 1.52}, "stiff_vibrations_per_cm": [2159, 2173], "bonded_neighbours_Å": {"As145": "H160 1.52, H159 1.52, C146 2.01", "H159": "As145 1.52"}, "loewdin_charges_e": {"As145": 0.2, "H159": 0.0, "mean of all atoms": 0.03}, "homo_lumo_gap_eV": {"r²SCAN+rVV10": 5.76, "HSE06-D3(BJ)": 5.99}}, {"state": "the adsorbed complex", "is": "a minimum off the path, the lowest that was found with the gas whole, which may lie at another site", "energy_eV": -1.6, "lengths_Å": {"As145–H159": 1.5, "As145–Si11": 2.41, "As145–Si12": 3.53}, "stiff_vibrations_per_cm": [2244, 2266], "bonded_neighbours_Å": {"Si11": "Si23 2.37, Si27 2.37, Si12 2.43, As145 2.41", "Si12": "Si24 2.39, Si28 2.39, Si11 2.43", "As145": "H159 1.50, H160 1.50, C146 1.98, Si11 2.41", "H159": "As145 1.50"}, "loewdin_charges_e": {"Si11": 0.1, "Si12": -0.2, "As145": 0.55, "H159": 0.05, "mean of all atoms": 0.04}, "gap_eV": {"r²SCAN+rVV10": 0.63, "HSE06-D3(BJ)": 1.0}, "dipole_e_Å": 0.52, "other_bonds_since_the_reactants": "Si11–As145 formed"}, {"state": "the path's start", "is": "a minimum", "energy_eV": -1.5, "lengths_Å": {"As145–Si15": 2.41, "H159–Si11": 3.29, "As145–H159": 1.5}}, {"state": "the saddle", "is": "a saddle", "energy_eV": -1.18, "lengths_Å": {"As145–Si15": 2.37, "H159–Si11": 1.94, "As145–H159": 1.74}, "angles_deg": {"H159–As145–Si15": 97, "As145–H159–Si11": 140}, "imaginary_wavenumber_per_cm": 708, "stiff_vibrations_per_cm": [2146], "bonded_neighbours_Å": {"Si11": "Si12 2.35, Si23 2.38, Si27 2.39", "Si15": "Si31 2.36, Si27 2.37, Si16 2.44, As145 2.37", "As145": "H160 1.52, H159 1.74, C146 2.01, Si15 2.37", "H159": "As145 1.74"}, "loewdin_charges_e": {"Si11": -0.12, "Si15": 0.09, "As145": 0.39, "H159": 0.03, "mean of all atoms": 0.04}, "gap_eV": {"r²SCAN+rVV10": 0.55, "HSE06-D3(BJ)": 0.92}, "dipole_e_Å": 0.39}, {"state": "the path's end", "is": "a minimum", "energy_eV": -2.48, "lengths_Å": {"As145–Si15": 2.38, "H159–Si11": 1.49, "As145–H159": 3.33}, "stiff_vibrations_per_cm": [2109, 2180], "bonded_neighbours_Å": {"Si11": "H159 1.49, Si23 2.35, Si27 2.36, Si12 2.39", "Si15": "Si27 2.36, Si31 2.37, Si16 2.41, As145 2.38", "As145": "H160 1.53, C146 2.02, Si15 2.38", "H159": "Si11 1.49"}, "loewdin_charges_e": {"Si11": 0.17, "Si15": 0.1, "As145": 0.14, "H159": -0.04, "mean of all atoms": 0.04}, "moments_muB": {"cell": 0.0, "Si12": 0.56, "Si16": -0.55}, "gap_eV": {"r²SCAN+rVV10": 0.55, "HSE06-D3(BJ)": 0.92}, "dipole_e_Å": 0.02}]}, "structures": {"about": "Positions in Å of the reacting groups and the atoms that hold them, with the vacuum along +z. The slab is periodic in its plane, so two bonded atoms may be printed a cell apart. The minima and saddles are r²SCAN+rVV10's.", "the path's start": "Si11 8.31 7.71 15.21; Si12 10.53 7.70 14.52; Si15 8.52 11.53 14.81; Si16 10.89 11.53 15.35; Si23 7.79 5.88 13.80; Si27 7.82 9.53 13.75; Si31 7.81 13.53 13.78; As145 7.25 11.23 16.84; C146 6.96 12.52 18.33; C147 5.98 13.58 17.83; H148 5.81 14.30 18.63; H149 6.39 14.13 16.98; H150 5.02 13.14 17.54; C151 6.36 11.73 19.48; H152 6.15 12.41 20.31; H153 5.41 11.25 19.20; H154 7.04 10.96 19.85; C155 8.31 13.12 18.70; H156 8.17 13.81 19.54; H157 9.03 12.36 19.00; H158 8.74 13.69 17.87; H159 7.71 9.98 17.52; H160 5.83 10.84 16.48", "the saddle": "Si11 8.32 7.77 15.14; Si12 10.58 7.72 14.52; Si15 8.50 11.50 14.86; Si16 10.89 11.51 15.31; Si23 7.76 5.87 13.82; Si27 7.84 9.57 13.65; Si31 7.79 13.51 13.82; As145 7.39 10.67 16.79; C146 7.26 11.72 18.49; C147 6.52 13.01 18.15; H148 6.41 13.60 19.07; H149 7.06 13.62 17.43; H150 5.52 12.81 17.76; C151 6.47 10.87 19.48; H152 6.36 11.43 20.42; H153 5.47 10.65 19.11; H154 6.98 9.93 19.70; C155 8.67 12.00 18.98; H156 8.62 12.59 19.90; H157 9.22 11.08 19.19; H158 9.24 12.57 18.25; H159 7.82 8.99 16.56; H160 5.93 10.62 16.37", "the path's end": "Si11 8.42 7.70 14.98; Si12 10.81 7.67 14.91; Si15 8.33 11.53 15.04; Si16 10.73 11.52 14.96; Si23 7.79 5.80 13.74; Si27 7.80 9.62 13.76; Si31 7.79 13.50 13.83; As145 7.52 10.84 17.17; C146 7.05 12.50 18.22; C147 6.02 13.37 17.51; H148 5.81 14.26 18.12; H149 6.39 13.72 16.55; H150 5.09 12.83 17.35; C151 6.46 11.97 19.53; H152 6.20 12.81 20.18; H153 5.55 11.39 19.36; H154 7.17 11.34 20.07; C155 8.34 13.25 18.49; H156 8.14 14.11 19.15; H157 9.08 12.62 18.99; H158 8.78 13.64 17.57; H159 7.87 7.63 16.36; H160 6.12 10.61 16.61"}, "notes_on_the_results": {"doubts": ["A further relaxation, which began with an unpaired electron on each lone dangling bond, lowered the lowest product by 0.12 eV in r²SCAN+rVV10, and the values use that form. The way to it wasn't calculated, and any other state with two such bonds may be too high by about as much.", "The program warned of the lowest product in HSE06-D3(BJ) (dispersion reference change).", "A lower electronic state turned up at the path's end, and was relaxed there. The path itself was followed in a higher one."]}, "run_times": ["relaxations with the learned potential PET-MAD and D3(BJ) (144 atoms): 34 s on 8 vCPUs (AMD EPYC).", "r²SCAN+rVV10 relaxation in our DFT code, with the learned potential PET-MAD choosing the steps, 18 runs (144 to 162 atoms): 44 to 724 s each on 16 vCPUs (AMD EPYC, Intel Xeon).", "r²SCAN+rVV10 single point in our DFT code, with a search for lower electronic states, 20 runs (144 to 160 atoms): 110 to 810 s each on 16 vCPUs (AMD EPYC, AMD EPYC 9755, Intel Xeon).", "search for the step's paths with the learned potential PET-MAD and D3(BJ) (160 atoms): 2,902 s on 16 vCPUs (Intel Xeon).", "r²SCAN+rVV10 relaxation of a molecule in our DFT code, with the learned potential PET-MAD choosing the steps (16 atoms): 36 s on 8 vCPUs (AMD EPYC).", "r²SCAN+rVV10 single point of a molecule in our DFT code, with a search for lower electronic states (16 atoms): 24 s on 8 vCPUs (AMD EPYC).", "r²SCAN+rVV10 search for saddles and their ends in our DFT code, with the learned potential PET-MAD choosing the steps (160 atoms): 1,192 s on 16 vCPUs (AMD EPYC).", "search for the lowest product with the learned potential PET-MAD and D3(BJ) (160 atoms): 759 s on 16 vCPUs (AMD EPYC).", "rev-vdW-DF2 single point in our DFT code, with a search for lower electronic states, 2 runs (144 to 160 atoms): 59 to 345 s each on 16 vCPUs (AMD EPYC, AMD EPYC 9755).", "RPBE single point in our DFT code, with a search for lower electronic states, 2 runs (144 to 160 atoms): 51 to 289 s each on 16 vCPUs (AMD EPYC, AMD EPYC 9755).", "HSE06-D3(BJ) single point in our DFT code, with a search for lower electronic states (160 atoms): 35 s on one H100.", "rev-vdW-DF2 single point of a molecule in our DFT code, with a search for lower electronic states (16 atoms): 18 s on 8 vCPUs (AMD EPYC).", "RPBE single point of a molecule in our DFT code, with a search for lower electronic states (16 atoms): 15 s on 8 vCPUs (AMD EPYC).", "HSE06-D3(BJ) single point of a molecule in our DFT code, with a search for lower electronic states (16 atoms): 27 s on 8 vCPUs (AMD EPYC).", "HSE06-D3(BJ) single point in our DFT code, with a search for lower electronic states (144 atoms): 22 s on one H200.", "rev-vdW-DF2 single points on 3 structures in our DFT code, with a search for lower electronic states (160 atoms): 348 s on 16 vCPUs (AMD EPYC).", "RPBE single points on 3 structures in our DFT code, with a search for lower electronic states (160 atoms): 638 s on 16 vCPUs (AMD EPYC).", "HSE06-D3(BJ) single points on 3 structures in our DFT code, with a search for lower electronic states (160 atoms): 73 s on one H100.", "r²SCAN+rVV10 force constants by finite differences in our DFT code, 4 runs (144 to 160 atoms): 400 to 5,402 s each on 16 vCPUs (AMD EPYC, Intel Xeon).", "r²SCAN+rVV10 force constants by finite differences in our DFT code (16 atoms): 74 s on 8 vCPUs (AMD EPYC)."]}